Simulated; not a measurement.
{"formula": "Pd4AlSb", "space_group": "Pnma", "property": "orbital make-up of the electronic states", "method": {"name": "r²SCAN, with Löwdin's projections of the states", "program": "our DFT code", "known_error": "In our tests on 61 crystals, our DFT code and VASP agreed within 0.05 eV on a centre and 1 point on a share nine times in ten, but another choice of orbitals often changes a share by 10 to 60% of itself, and typically moves a centre by 0.1 eV, or by 0.3 for an early metal's d and 0.7 for a metal's p."}, "notes": ["Our DFT code projects the states on free atoms' orbitals, made orthogonal by Löwdin's method, and our own script averages over energy, so counts and shares are approximate.", "A shell's centre is the mean energy of the middle 80% of its filled states, over all its element's atoms, and its marks are the means around their 10% and 90% points. Its count includes its share of the bonds, so a formally empty shell has one too.", "Energies are from the Fermi level, and states are counted down to −12 eV, or −17 for Al 3p, Sb 5s and Sb 5p. A shell may have gaps between its marks, so its centre is a mean and needn't be a level. Weight in a distant band can pull a mark far out, and the centre too.", "Densities of states are of both spins, and are converged to about 5%, except beside narrow peaks and in dips. Those at the Fermi level are averaged over about 0.1 eV, so beside a steep edge they take in its tail.", "The rest of the states lies in shells that aren't named, such as most elements' outer s, or in no orbital, as between the atoms. Most metals' empty p shells aren't projected on, so their neighbours' counts and shares take in part of that weight.", "These states are calculated without spin–orbit coupling, which would split Sb 5p."], "values": {"filled_shells": {"Pd 4d": {"electrons_per_atom": 9.4, "centre_eV": -3.3, "lower_mark_eV": -5.2, "upper_mark_eV": -1.7}, "Al 3p": {"electrons_per_atom": 2.1, "centre_eV": -3.81, "lower_mark_eV": -6.2, "upper_mark_eV": -0.8}, "Sb 5s": {"electrons_per_atom": 1.6, "centre_eV": -10.21, "lower_mark_eV": -11.6, "upper_mark_eV": -2.8}, "Sb 5p": {"electrons_per_atom": 3.2, "centre_eV": -4.38, "lower_mark_eV": -6.3, "upper_mark_eV": -0.9}}, "states_at_the_fermi_level_per_eV_per_atom": 0.2, "mean_states_per_eV_per_atom_in_ranges_from_the_fermi_level": {"−1.5 to 0 eV": 0.4, "−0.3 to 0 eV": 0.2, "0 to 0.3 eV": 0.22, "0 to 1.5 eV": 0.29}, "shares_at_the_fermi_level_percent": {"Pd 4d": 40, "Sb 5p": 23, "Al 3p": 17, "Sb 5s": 6, "the rest": 15}, "states_at_the_fermi_level_per_eV_per_atom_of_its_element": {"Pd 4d": 0.12, "Al 3p": 0.2, "Sb 5s": 0.065, "Sb 5p": 0.27}}, "structure": {"cell": {"a": 6.897, "b": 3.611, "c": 15.541}, "sites": [["Pd", "4c", -0.0003, 0.25, 0.0663], ["Pd", "4c", 0.0641, 0.25, 0.7932], ["Pd", "4c", 0.1209, 0.25, 0.3474], ["Pd", "4c", 0.1326, 0.25, 0.55], ["Al", "4c", 0.254, 0.25, 0.9445], ["Sb", "4c", 0.2518, 0.25, 0.1871]], "relaxed_in": "r²SCAN", "starting_structure": "a calculated one from the Alexandria database"}, "ground_state": {"method": "r²SCAN", "program": "our DFT code", "energy_above_hull_meV_per_atom": 17, "magnetic_order": "none"}, "notes_on_the_results": {"notes": ["Within 1.5 eV of the Fermi level the density of states, per eV and atom and averaged over about 0.1 eV, is highest (0.67) at the lower end of that range. Within 1.5 eV of the Fermi level it is lowest (0.19) at −0.10 eV."]}, "run_times": {"this_property": ["Our DFT code, r²SCAN single point with density of states (24 atoms, 150 k-points, 900-point k-mesh for the density of states): 2.1 min on 16 vCPUs (Intel Xeon)."]}}